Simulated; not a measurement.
{"formula": "Zr3O", "space_group": "R32", "property": "surface energy and work function", "of": {"face": "(1 0 -1 0)", "termination": "Zr3O, with Zr3O at 1.63 Å beneath it as cut"}, "method": {"name": "r²SCAN on a slab", "program": "dft", "known_error": "In our r²SCAN tests, work functions were 0.2 eV too low on average and up to 0.7 (37 faces of 16 crystals), and five elements' mean surface energies within 21% of measurement; compounds' are untested."}, "notes": ["The surface stress is rough: in our test on one face of a metal, it went from 0.8 to 1.9 N/m with the mesh and the thickness.", "The cut breaks 40.9 Zr–Zr (3.17 to 3.35 Å) and 9.1 Zr–O (2.27 Å) bonds per nm², for the two new faces together.", "The slab is bare and stoichiometric. A learned potential (PET-OMat) chose its cut and starting positions, from which r²SCAN relaxed it. A reconstruction may have been missed, and no other thickness was tried."], "values": {"surface_energy_J_per_m2": 1.94, "work_function_eV": 3.1, "tensile_surface_stress_averaged_over_directions_N_per_m": 1.6, "outer_atoms_move_out_from_slab_middle_A": {"Zr": {"least": -0.21, "greatest": -0.07}, "O": -0.11}}, "structure": {"cell": {"a": 5.654, "c": 31.167}, "sites": [["Zr", "9d", 0.3402, 0, 0], ["Zr", "9e", 0.3426, 0, 0.5], ["Zr", "18f", 0.0011, 0.6592, 0.0836], ["O", "6c", 0, 0, 0.2085], ["O", "6c", 0, 0, 0.3748]], "relaxed_in": "r²SCAN", "starting_structure": "a calculated one from the Materials Project", "slab": {"atoms": 112, "thickness_A": 11.4, "surface_cell": {"a": 5.65, "b": 31.17, "gamma": 90.0}}}, "ground_state": {"method": "r²SCAN", "program": "dft", "energy_above_hull_meV_per_atom": 0, "magnetic_order": "none"}, "run_times": {"this_property": ["The learned potential PET-OMat, screening and relaxations of candidate slabs, 4 runs: from 70 s (at most 112 atoms, 1 face) to 4.8 min (at most 190 atoms, 1 face) on 16 vCPUs (AMD EPYC), summing to 12 min.", "r²SCAN relaxation in a fixed cell, 5 runs (cell with vacuum): from 43 s (16 atoms, 49 k-points, 6 steps) to 1.9 h (112 atoms, 14 k-points, 7 steps) on 16 vCPUs (AMD EPYC), summing to 3.1 h.", "r²SCAN single point, 7 runs: from 9 s (16 atoms, 100 k-points, cell with vacuum) to 14 min (80 atoms, 30 k-points, cell with vacuum) on 16 vCPUs (AMD EPYC), summing to 29 min.", "r²SCAN single point (112 atoms, 20 k-points, cell with vacuum): 13 min on 32 vCPUs (AMD EPYC).", "Together these used 67 vCPU-hours.", "These runs were for 5 cuts of its faces together."]}}